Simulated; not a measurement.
{"formula": "Cu3CoF8", "space_group": "P1", "property": "magnetic ground state among collinear orders", "method": {"name": "r²SCAN+U (U = 3 eV on Cu and 2.3 eV on Co)", "program": "dft", "known_error": "On oxides and halides with a U in our tests, it told rightly whether a magnet has a net moment or is an antiferromagnet in 158 of 184, missed measured ordered moments by 0.3 μB on average, and gave an order to 10 of 11 that really have none. Its competing phases and elements may have used one too. Put on one zero, their energies agreed within 0.13 meV per atom in nine of ten, but about one magnetic run in fifty ended in another state."}, "notes": ["The moments are spins alone, and a site's is that within a sphere whose radius is about 0.4 of its atom's shortest bond.", "A label such as Cu2 counts that element's sites, in the structure's order.", "In our tests on five chlorides and bromides, the gap in r²SCAN with a U was up to 1.5 eV too narrow. We have tested no fluoride, whose gap may be several eV too narrow.", "Where Cu is beyond divalent, the gap and the moments can be false: r²SCAN with a U gave both to LaCuO₃, whose films are paramagnetic metals (Wang et al., arXiv:2504.07369, 2025).", "With a U, an order of the d orbitals can distort a crystal far more than it really does."], "caution": "Some of these results are doubtful; see the notes after them.", "values": {"magnetic_order": "antiferromagnetic", "kind_of_order_is_decided_in_this_method": true, "net_moment_μB_per_formula_unit": 0.0, "site_moments_μB": {"Cu2": [0.81, -0.81], "Cu1": [0.79, -0.79], "Cu3": [0.78, -0.78], "Co": [2.59, -2.59], "F1": [0.04, -0.04], "F8": [0.06, -0.06], "F7": [0.06, -0.06], "F3": [0.04, -0.04]}, "list_of_orders": [{"order": "the ground state's order (spins opposed in all of the Cu1–Cu3 pairs at 3.17 Å, all of the Cu2–Cu3 pairs at 3.24 Å, half of the Co–Cu1 pairs at 3.25 Å, none of the Cu2–Cu3 pairs at 3.28 Å, none of the Co–Cu3 pairs at 3.29 Å, all at 3.68 Å, all of the Cu1–Cu2 pairs at 3.69 Å and all of the Cu2–Cu3 pairs at 3.87 Å)", "energy_meV_per_magnetic_atom": -14.4}, {"order": "spins opposed in all of the Cu1–Cu3 pairs at 3.17 Å, none of the Cu2–Cu3 pairs at 3.24 Å, half of the Co–Cu1 pairs at 3.25 Å, all of the Cu2–Cu3 pairs at 3.28 Å, all of the Co–Cu3 pairs at 3.29 Å, all at 3.68 Å, none of the Cu1–Cu2 pairs at 3.69 Å and all of the Cu2–Cu3 pairs at 3.87 Å", "energy_meV_per_magnetic_atom": -12.8}, {"order": "spins opposed in none of the Cu1–Cu3 pairs at 3.17 Å, all of the Cu2–Cu3 pairs at 3.24 Å, half of the Co–Cu1 pairs at 3.25 Å, none of the Cu2–Cu3 pairs at 3.28 Å, none of the Co–Cu3 pairs at 3.29 Å, all at 3.68 Å, all of the Cu1–Cu2 pairs at 3.69 Å and none of the Cu2–Cu3 pairs at 3.87 Å", "energy_meV_per_magnetic_atom": -12.3}, {"order": "Co opposed to Cu (spins opposed in none of the Cu1–Cu3 pairs at 3.17 Å, none of the Cu2–Cu3 pairs at 3.24 Å, all of the Co–Cu1 pairs at 3.25 Å, none of the Cu2–Cu3 pairs at 3.28 Å, all of the Co–Cu3 pairs at 3.29 Å, all at 3.68 Å, none of the Cu1–Cu2 pairs at 3.69 Å and none of the Cu2–Cu3 pairs at 3.87 Å)", "energy_meV_per_magnetic_atom": -5.1}, {"order": "parallel spins", "energy_meV_per_magnetic_atom": 0}]}, "structure": {"cell": {"a": 3.958, "b": 6.569, "c": 6.639, "alpha": 107.49, "beta": 104.08, "gamma": 90.36}, "sites": [["Cu", "1a", 0, 0, 0], ["Cu", "1a", 0.0695, 0.5926, 0.1876], ["Cu", "1a", 0.7242, 0.5887, 0.5873], ["Co", "1a", 0.6605, 0.9955, 0.3952], ["F", "1a", 0.015, 0.2852, 0.0268], ["F", "1a", 0.135, 0.9567, 0.3432], ["F", "1a", 0.1874, 0.5698, 0.4784], ["F", "1a", 0.5249, 0.0104, 0.0771], ["F", "1a", 0.5966, 0.6592, 0.247], ["F", "1a", 0.7065, 0.302, 0.5455], ["F", "1a", 0.7493, 0.8909, 0.6607], ["F", "1a", 0.9687, 0.6862, 0.9328]], "relaxed_in": "r²SCAN+U (U = 3 eV on Cu and 2.3 eV on Co)", "starting_structure": "a calculated one from the Alexandria database"}, "ground_state": {"method": "r²SCAN+U", "program": "dft", "energy_above_hull_meV_per_atom": 84}, "notes_on_the_results": {"notes": ["By their coarse meshes of k-points, the list's energies can be several meV off.", "The crystal's relaxation began in space group Cm with 12 atoms in the primitive cell, and didn't keep that symmetry.", "Spins are opposed in all of the Cu1–Cu3 pairs at 3.17 Å and in half of the Co–Cu1 pairs at 3.23 Å. The spins form alternating (111) layers, 2.5 Å apart. The pairs that F bridges at over 140° are Cu–F–Cu at 3.70 to 3.96 Å (142 to 155°), all opposed; Co–F–Cu at 3.70 Å (160°), all opposed; and Co–F–Co at 3.96 Å (160°), all opposed.", "This is the lowest state found from 17 collinear starts. The list's distances and energies, per Cu or Co atom, are from rougher runs with fewer k-points, on the structure relaxed from parallel spins. With the two compared states relaxed and with the full k-points, this state lies 15.9 meV per Cu or Co atom below parallel spins. The list leaves out further states, from −11.7 up.", "The electrons with a U may settle in several states, and this is the lowest that a search found in this cell. The orbitals with a U have less symmetry than the starting structure, and the atoms were free to follow."]}}